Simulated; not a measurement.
{"formula": "La3Ga5GeO14", "space_group": "P321", "property": "large polarons", "method": {"name": "r²SCAN, by Fröhlich's model and Feynman's solution of it, from the band masses, the Born charges and the vibrations at Γ", "program": "dft", "known_error": "In our tests on six simple semiconductors and halides, the electrons' coupling lay within 20% of the value that follows from measurements in five (listed by Devreese, arXiv:cond-mat/0004497) and was half of it in CuCl (whose measured phonon we took from memory), and holes, edges of d or f bands and compounds of Pb, Bi or Po weren't tested."}, "notes": ["The remaining notes are on the crystal's structure and ground state.", "The gap in r²SCAN is typically 20 to 30% too narrow, by our tests."], "caution": "Some of these results are doubtful; see the notes after them.", "structure": {"cell": {"a": 8.234, "c": 5.067}, "sites": [["La", "3e", 0.4231, 0, 0], ["Ga", "2d", "1/3", "2/3", 0.4692], ["Ga", "3f", 0.7635, 0, 0.5], ["Ge", "1a", 0, 0, 0], ["O", "2d", "1/3", "2/3", 0.8245], ["O", "6g", 0.0785, 0.2122, 0.7731], ["O", "6g", 0.1491, 0.6946, 0.3064]], "relaxed_in": "r²SCAN", "starting_structure": "a guess, made by putting other elements into another crystal's structure, and relaxing or resizing it with learned potentials"}, "values": {"electron_frohlich_coupling": null, "electron_polaron_binding_meV": null, "electron_polaron_mass_m_e": null, "hole_frohlich_coupling": null, "hole_polaron_binding_meV": null, "hole_polaron_mass_m_e": null, "mean_longitudinal_polar_phonon_meV": null}, "ground_state": {"method": "r²SCAN", "program": "dft", "energy_above_hull_meV_per_atom": 0, "magnetic_order": "none"}, "notes_on_the_results": {"notes": ["A vibration at Γ is too near zero to tell whether the crystal would distort. It lies at 27i cm⁻¹, and its kinetic energy is 68% O and 25% La. The model can't be solved with that vibration. ε∞, which doesn't depend on the vibrations, is 3.81."]}, "run_times": {"this_property": ["r²SCAN DFPT Γ-point phonons, permittivity and Born charges with their ground state (23 atoms, 36 k-points, further k-points of its own for the field's response): 75 s on 16 vCPUs (AMD EPYC).", "r²SCAN single point with band energies, 2 runs (23 atoms, 36 k-points): 16 s (bands at 56 k-points) and 21 s (bands at 71 k-points) on 16 vCPUs (AMD EPYC).", "r²SCAN single point with band energies, 4 runs (23 atoms, 36 k-points): from 18 s (bands at 1 k-point) to 27 s (bands at 21 k-points) on 4 vCPUs (AMD EPYC), summing to 93 s.", "Together these used 36 vCPU-minutes."]}}